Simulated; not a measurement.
{"formula": "YMo2Fe2", "space_group": "I4/mmm", "property": "electric field gradients and quadrupole couplings", "method": {"name": "r²SCAN", "program": "dft", "known_error": "In our tests on 74 crystals, none a known magnet or with a U, 83 quadrupole couplings lay typically 10% from the measured ones, but small ones can be far off, and in four salts with nearly degenerate d orbitals Fe's Mössbauer splittings were mostly 1.6 to 3 times too large."}, "notes": ["The gradients are for atoms at rest. Vzz is the tensor's principal value of largest size. A coupling is the size of eQVzz/h, for the isotope's tabulated quadrupole moment Q (Stone, IAEA, INDC(NDS)-0833, 2021).", "The gradients are those of the magnetic state, whose order, uneven filling of the orbitals or slight distortion can give a site a gradient or an asymmetry that the structure's symmetry forbids. Where it makes a site's atoms differ, the largest is given. An NQR line leaves out the hyperfine field of that order, which would split it.", "The remaining notes are on the crystal's structure and ground state.", "r²SCAN puts the magnetic metals Cr, Fe and Co too low in energy beside many of their compounds, so one that has been made can seem unstable, most of all where that element is among its competing phases.", "r²SCAN can give a metal moments that are too large, or that the real one lacks, and can choose the wrong order."], "caution": "Some of these results are doubtful; see the notes after them.", "values": {"sites": {"Y": {"Vzz_1e21_V_per_m2": 0.46, "asymmetry": 0.0}, "Mo": {"Vzz_1e21_V_per_m2": 7.66, "asymmetry": 0.0, "Vzz_axis": "along c", "isotope": "95Mo", "quadrupole_coupling_size_MHz": 4.07, "highest_NQR_line_MHz": 1.22}, "Fe": {"Vzz_1e21_V_per_m2": -2.71, "asymmetry": 0.0}}}, "structure": {"cell": {"a": 4.153, "c": 9.798}, "sites": [["Y", "2a", 0, 0, 0], ["Mo", "4d", 0, 0.5, 0.25], ["Fe", "4e", 0, 0, 0.3757]], "relaxed_in": "r²SCAN", "starting_structure": "a calculated one from the Alexandria database"}, "ground_state": {"method": "r²SCAN", "program": "dft", "energy_above_hull_meV_per_atom": 279, "magnetic_order": "antiferromagnetic"}, "notes_on_the_results": {"notes": ["By Löwdin's projections, Mo's d orbitals hold 5.41 electrons, and dxy + dx²−y² − (dxz + dyz)/2 − dz² is −0.10, with z along the axis of Vzz. These counts move charge from anions to cations, so they compare only between sites with like neighbours, and to about 0.03 electron. A positive imbalance makes Vzz more positive, but uneven p orbitals, which aren't counted, often outweigh it.", "At Y and Fe, a coarser mesh of k-points may change the gradient by up to a quarter, or by 0.04 × 10²¹ V/m² where it is small."]}, "run_times": {"this_property": ["r²SCAN single point with electric field gradients (5 atoms, 4,800 k-points, spin-polarised): 99 s on 16 vCPUs (Intel Xeon).", "r²SCAN single point with electric field gradients (5 atoms, 2,025 k-points, spin-polarised): 1.9 min on 4 vCPUs (AMD EPYC).", "r²SCAN single point (5 atoms, 1,125 k-points, spin-polarised): 77 s on 4 vCPUs (AMD EPYC).", "Together these used 39 vCPU-minutes."]}}